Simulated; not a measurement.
{"formula": "Mn3InC", "space_group": "Pm-3m", "property": "phonon-limited electrical resistivity", "method": {"name": "An attempt at harmonic phonons and their coupling to each spin's electrons by linear response in PBEsol, without spin–orbit coupling, and then at the Boltzmann equation with the spins held as they came out, whose result our own script scales to the converged plasma energies", "program": "dft"}, "notes": ["Magnons and disorder of the spins are left out. They add to the resistivity and mix the two spins' currents, the more so the nearer the ordering temperature is, which isn't calculated here.", "These numbers are for spins that are held in order, which can itself make directions differ. If the real crystal orders only below 300 K, or not at all, then at 300 K its current isn't polarised, and any disordered moments may scatter more than the phonons do.", "It's in PBEsol since we don't run r²SCAN's linear response on magnets.", "The remaining notes are on the crystal's structure and ground state.", "r²SCAN can give a metal moments that are too large, or that the real one lacks, and can choose the wrong order.", "r²SCAN's large moments on Mn made several metals' volumes over 5% too large in our tests."], "caution": "Some of these results are doubtful; see the notes after them.", "values": {"resistivity_300K_microohm_cm": null}, "structure": {"cell": {"a": 4.085}, "sites": [["Mn", "3c", 0, 0.5, 0.5], ["In", "1a", 0, 0, 0], ["C", "1b", 0.5, 0.5, 0.5]], "relaxed_in": "r²SCAN", "starting_structure": "a calculated one from the Materials Project"}, "ground_state": {"method": "r²SCAN", "program": "dft", "energy_above_hull_meV_per_atom": 0, "magnetic_order": "antiferromagnetic", "kind_of_order_is_decided_in_this_method": false}, "notes_on_the_results": {"notes": ["No value is given. PBEsol loses or turns 53% of its moments, so the response would be of another state than the ground state's. Either state may be the real one.", "The run's numbers follow all the same. They may be far off.", "The DFT code relaxed the crystal again in PBEsol, starting from the ground state's magnetic order, where its volume is 15.0% smaller. The moments within its atoms' spheres are 53% below the ground state's. Linear response gave its harmonic phonons and their coupling to each spin's electrons, on a mesh that stands for a supercell 12 Å wide.", "With the spins held as they came out, the Boltzmann equation gives a perfect crystal 131 μΩ cm from phonons at 300 K, as the inverse of its mean conductivity. It is 110 in the plane of a and b, and 214 along c. The mean free path, weighted by the current, is 1.50 nm. That is so short that a real crystal's resistivity would begin to saturate.", "Carriers, in PBEsol: those of each spin have a plasma energy of 1.64 eV and 0.44 states per eV per atom, with λ = 0.68 and λ_tr = 0.68. λ_tr counts each collision by how much it turns the current.", "The two spins conduct alike along every direction, so the current isn't polarised.", "By Drude's formula, the resistivity is scaled from the plasma energies on the Fermi surface's mesh to the converged ones. On half as many points along each axis of that mesh, it differs by up to 1%. For any spin that carries much of the current, the full mesh's density of states is within 3% of the converged one. The phonons' own mesh wasn't refined. At q = (0.5, 0, 0), q = (0.5, 0, 0.25), q = (0.5, 0.5, 0) and q = (0.5, 0.5, 0.25) in the reciprocal axes of the cell that is given, where a distortion would double the magnetic cell, the phonons are merely interpolated, so an instability there could be missed.", "The remaining notes are on the crystal's structure and ground state.", "The magnetic order is undecided, since the lowest states are too close to rank with confidence.", "In its magnetic order, a distortion strains the crystal by up to 1.9% and shifts atoms by up to 0.02 Å, which is averaged out in the structure that is given."], "on_the_method": {"known_error": "It leaves out magnons and disorder of the spins, and in our tests it gave 0.24 to 0.79 times the measured resistivities of seven magnets that are ordered at 300 K, and Fe's current a polarisation of 21%, against 77% measured in a film (arXiv:2412.20531). Those runs had passed the checks that this one failed."}}, "run_times": {"this_property": ["PBEsol single point, 2 runs (10 atoms, spin-polarised): 7 s (64 k-points) and 17 s (810 k-points) on 4 vCPUs (AMD EPYC).", "PBEsol relaxation, 2 runs (10 atoms, spin-polarised): 7 s (384 k-points, 3 steps) and 9 s (294 k-points, 8 steps) on 16 vCPUs (AMD EPYC).", "PBEsol DFPT electron–phonon coupling with its ground state and Boltzmann resistivity (10 atoms, 486 k-points, 18-point q-mesh, 9,216-point fine k- and q-mesh, spin-polarised): 66 min on 60 vCPUs (Intel Xeon).", "Together these used 66 vCPU-hours."]}}